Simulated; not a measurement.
{"formula": "TlBaVO4", "space_group": "Pnma", "property": "surface energy and band edges", "of": {"face": "(0 0 1)", "termination": "Ba, with 2 O at 0.51 Å beneath it as cut"}, "method": {"name": "r²SCAN on a slab, with HSE06 for the band edges that are marked so", "program": "dft", "known_error": "In our tests on ten faces, ionisation energies were on average 0.4 eV off in HSE06 and 0.8 in r²SCAN, and up to 1.1 and 1.7 too low (MgO), and seven faces' affinities 0.3 and 0.4 eV off on average, and up to 0.9 and 1.2; the surface energy is untested."}, "notes": ["The band edges are the crystal's own, and leave out the face's states in the gap.", "The cut breaks 12.8 Ba–O (2.73 to 2.82 Å) bonds per nm², for the two new faces together.", "The slab is bare and stoichiometric. A learned potential (PET-OMat) chose its cut and starting positions, from which r²SCAN relaxed it, with its middle held. A reconstruction may have been missed.", "The remaining notes are on the crystal's structure and ground state.", "In our tests on thirteen oxides of pentavalent V, the gap in r²SCAN was from 13% narrower than the measured one to 30% wider, and more often wider.", "With spin–orbit coupling a gap in r²SCAN is usually too narrow, so it needn't be nearer the real one than the gap without."], "caution": "Some of these results are doubtful; see the notes after them.", "values": {"surface_energy_J_per_m2": 0.55, "ionisation_energy_eV": 4.76, "electron_affinity_eV": 0.93, "ionisation_energy_hse06_eV": 5.19, "electron_affinity_hse06_eV": 0.51, "gap_at_face_eV": 3.7, "empty_surface_states_below_conduction_bottom_eV": 0.13, "tensile_surface_stress_averaged_over_directions_N_per_m": -0.1, "outer_atoms_move_out_from_slab_middle_A": {"Ba": -0.26}}, "structure": {"cell": {"a": 7.926, "b": 5.897, "c": 10.452}, "sites": [["Tl", "4c", 0.171, 0.25, 0.0723], ["Ba", "4c", 0.496, 0.25, 0.7961], ["V", "4c", 0.2201, 0.25, 0.4201], ["O", "4c", 0.0049, 0.25, 0.4269], ["O", "4c", 0.2928, 0.25, 0.5751], ["O", "8d", 0.2143, 0.5073, 0.8448]], "relaxed_in": "r²SCAN", "starting_structure": "a measured one from the Crystallography Open Database", "slab": {"atoms": 56, "thickness_A": 20.9, "surface_cell": {"a": 5.9, "b": 7.93, "gamma": 90.0}}}, "ground_state": {"method": "r²SCAN", "program": "dft", "energy_above_hull_meV_per_atom": 0, "magnetic_order": "none"}, "notes_on_the_results": {"notes": ["The lowest of the face's empty states lies only 1.06 eV under the vacuum level, and so may reach well outside the face.", "The values leave out spin–orbit coupling, which takes the crystal's gap from 3.83 to 3.72 eV, and can move both band edges."]}, "run_times": {"this_property": ["The learned potential PET-OMat, first guess at the structure, which DFT may not use (28 atoms): 9 s on 4 vCPUs (Intel Xeon).", "The learned potential PET-OMat, screening and relaxations of candidate slabs, 3 runs (at most 128 atoms): from 96 s (1 face) to 11 min (13 faces) on 16 vCPUs, summing to 17 min.", "r²SCAN relaxation in a fixed cell, 6 runs (cell with vacuum): from 18 s (28 atoms, 9 k-points, 7 steps) to 2.4 min (56 atoms, 6 k-points, 13 steps) on 16 vCPUs, summing to 7.0 min.", "r²SCAN single point, 6 runs (cell with vacuum): from 14 s (56 atoms, 8 k-points) to 67 s (84 atoms, 8 k-points) on 16 vCPUs, summing to 4.0 min.", "r²SCAN single point, 6 runs: from 15 s (28 atoms, 36 k-points) to 37 s (56 atoms, 3 k-points, cell with vacuum) on 4 vCPUs, summing to 3.0 min.", "r²SCAN single point with band energies, 3 runs (cell with vacuum): from 35 s (56 atoms, 12 k-points, bands at 22 k-points) to 2.1 min (84 atoms, 8 k-points, bands at 18 k-points) on 16 vCPUs, summing to 4.8 min.", "r²SCAN single point with band energies (28 atoms, 18 k-points, bands at 1 k-point): 18 s on 4 vCPUs (Intel Xeon).", "HSE06 single point with band energies (28 atoms, 18 k-points, bands at 4 k-points): 64 s on 16 vCPUs (Intel Xeon).", "HSE06 single point, 3 runs (cell with vacuum): from 44 s (28 atoms, 6 k-points) to 2.1 min (56 atoms, 6 k-points) on 16 vCPUs (Intel Xeon), summing to 4.2 min.", "Together these used 10 vCPU-hours.", "These runs were for 3 cuts of its faces together."]}}